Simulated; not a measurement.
{"series": "recombinative desorption, as the cover of the other sites changes (reaction: H* + H* → H₂(g); crystal: Si₀.₇₅Ge₀.₂₅; face: (001)-2×1; strain: that of growth on Si; at the two atoms of one dimer (Si–H and Si–H))", "what_changes": "the cover of the other sites", "about": "These values are gathered from the members' own records, and the series may have further members that aren't given here. A pair of members is compared in the methods that have both. The methods disagree on it if two put it in opposite orders, each by more than any stated margin, and it's otherwise too close to tell if one is within that margin. Signs are counted likewise. A percentage is null where the mean size is within the margin. Agreement between methods doesn't show that they're right.", "quantities": [{"quantity": "the barrier from the lowest earlier minimum on the surface to the saddle, in eV", "methods_and_checks": [{"for": ["H"], "about": "Plane-wave PAW DFT on slabs in the DFT code, with no zero-point terms. A learned potential proposed the structures, r²SCAN+rVV10 converged them, and any other method is a single point on those. This sort of step missed our check against measurements. Against 6 measured barriers to the desorption of H₂ from Si, Ge and diamond, and of HCl and HBr from Ge, with zero-point terms added and the lowest of our mechanisms for each, r²SCAN+rVV10 was off by 0.33 eV on average (15% of their mean size), and too high in 4. On the same structures the error was 0.34 eV (15%) in HSE06-D3(BJ), 0.43 eV (19%) in rev-vdW-DF2, 0.49 eV (21%) in RPBE. Of 8 differences over 0.3 eV between those cases, r²SCAN+rVV10 had the right sign in 8, and was off by 0.63 eV (39%) on average. Most of the references rest on desorption peaks with an assumed prefactor, and are uncertain by about 15%. The largest misses, on diamond, are each for one mechanism. RPBE has no dispersion term, so can put a state that dispersion binds, as it does a large adsorbed molecule, far too high. The methods' agreement is therefore also counted without it. A value “on a cluster” is a hybrid's on the slab, corrected to the named method on a cluster that is cut from it, and so isn't independent of that hybrid's."}, {"for": ["none"], "about": "Plane-wave PAW DFT on slabs in the DFT code, with no zero-point terms. A learned potential proposed the structures, r²SCAN+rVV10 converged them, and any other method is a single point on those. This sort of step missed our check against measurements. Against 6 measured barriers to the desorption of H₂ from Si, Ge and diamond, and of HCl and HBr from Ge, with zero-point terms added and the lowest of our mechanisms for each, r²SCAN+rVV10 was off by 0.33 eV on average (15% of their mean size), and too high in 4. On the same structures the error was 0.34 eV (15%) in HSE06-D3(BJ), 0.43 eV (19%) in rev-vdW-DF2, 0.49 eV (21%) in RPBE. Of 8 differences over 0.3 eV between those cases, r²SCAN+rVV10 had the right sign in 8, and was off by 0.63 eV (39%) on average. Most of the references rest on desorption peaks with an assumed prefactor, and are uncertain by about 15%. The largest misses, on diamond, are each for one mechanism. RPBE has no dispersion term, so can put a state that dispersion binds, as it does a large adsorbed molecule, far too high. The methods' agreement is therefore also counted without it."}], "members": [{"member": "H", "r²SCAN+rVV10": 2.68, "CCSD(T) on a cluster": 2.93, "HSE06-D3(BJ)": 2.64, "rev-vdW-DF2": 2.5, "RPBE": 2.52, "ωB97M-V": 2.92}, {"member": "none", "r²SCAN+rVV10": 2.46, "HSE06-D3(BJ)": 2.41, "rev-vdW-DF2": 2.29, "RPBE": 2.29}], "agreement": {"margin": 0.03, "all methods but CCSD(T) on a cluster and RPBE": {"on_each_member's_sign": {"agree": 2, "disagree": 0}, "on_each_pair's_order": {"agree": 1, "disagree": 0}}, "all methods": {"on_each_member's_sign": {"agree": 2, "disagree": 0}, "on_each_pair's_order": {"agree": 1, "disagree": 0}}, "HSE06-D3(BJ) against r²SCAN+rVV10": {"on_each_member's_sign": {"agree": 2, "disagree": 0}, "on_each_pair's_order": {"agree": 1, "disagree": 0}, "mean_difference": -0.045, "mean_absolute_difference_as_percent_of_the_mean_size": 1.8, "mean_absolute_difference_in_changes_between_members_as_percent_of_their_mean_size": 4.5}, "rev-vdW-DF2 against r²SCAN+rVV10": {"on_each_member's_sign": {"agree": 2, "disagree": 0}, "on_each_pair's_order": {"agree": 1, "disagree": 0}, "mean_difference": -0.175, "mean_absolute_difference_as_percent_of_the_mean_size": 6.8, "mean_absolute_difference_in_changes_between_members_as_percent_of_their_mean_size": 4.5}, "RPBE against r²SCAN+rVV10": {"on_each_member's_sign": {"agree": 2, "disagree": 0}, "on_each_pair's_order": {"agree": 1, "disagree": 0}, "mean_difference": -0.165, "mean_absolute_difference_as_percent_of_the_mean_size": 6.4, "mean_absolute_difference_in_changes_between_members_as_percent_of_their_mean_size": 4.5}}}, {"quantity": "the largest rise on the whole way from the reactants to the products, any desorption included, in eV", "methods_and_checks": [{"for": ["H"], "about": "Plane-wave PAW DFT on slabs in the DFT code, with no zero-point terms. A learned potential proposed the structures, r²SCAN+rVV10 converged them, and any other method is a single point on those. This sort of step missed our check against measurements. Against 6 measured barriers to the desorption of H₂ from Si, Ge and diamond, and of HCl and HBr from Ge, with zero-point terms added and the lowest of our mechanisms for each, r²SCAN+rVV10 was off by 0.33 eV on average (15% of their mean size), and too high in 4. On the same structures the error was 0.34 eV (15%) in HSE06-D3(BJ), 0.43 eV (19%) in rev-vdW-DF2, 0.49 eV (21%) in RPBE. Of 8 differences over 0.3 eV between those cases, r²SCAN+rVV10 had the right sign in 8, and was off by 0.63 eV (39%) on average. Most of the references rest on desorption peaks with an assumed prefactor, and are uncertain by about 15%. The largest misses, on diamond, are each for one mechanism. RPBE has no dispersion term, so can put a state that dispersion binds, as it does a large adsorbed molecule, far too high. The methods' agreement is therefore also counted without it. A value “on a cluster” is a hybrid's on the slab, corrected to the named method on a cluster that is cut from it, and so isn't independent of that hybrid's."}, {"for": ["none"], "about": "Plane-wave PAW DFT on slabs in the DFT code, with no zero-point terms. A learned potential proposed the structures, r²SCAN+rVV10 converged them, and any other method is a single point on those. This sort of step missed our check against measurements. Against 6 measured barriers to the desorption of H₂ from Si, Ge and diamond, and of HCl and HBr from Ge, with zero-point terms added and the lowest of our mechanisms for each, r²SCAN+rVV10 was off by 0.33 eV on average (15% of their mean size), and too high in 4. On the same structures the error was 0.34 eV (15%) in HSE06-D3(BJ), 0.43 eV (19%) in rev-vdW-DF2, 0.49 eV (21%) in RPBE. Of 8 differences over 0.3 eV between those cases, r²SCAN+rVV10 had the right sign in 8, and was off by 0.63 eV (39%) on average. Most of the references rest on desorption peaks with an assumed prefactor, and are uncertain by about 15%. The largest misses, on diamond, are each for one mechanism. RPBE has no dispersion term, so can put a state that dispersion binds, as it does a large adsorbed molecule, far too high. The methods' agreement is therefore also counted without it."}], "members": [{"member": "H", "r²SCAN+rVV10": 2.68, "CCSD(T) on a cluster": 2.93, "HSE06-D3(BJ)": 2.64, "rev-vdW-DF2": 2.5, "RPBE": 2.52, "ωB97M-V": 2.92}, {"member": "none", "r²SCAN+rVV10": 2.46, "HSE06-D3(BJ)": 2.41, "rev-vdW-DF2": 2.29, "RPBE": 2.29}], "agreement": {"margin": 0.03, "all methods but CCSD(T) on a cluster and RPBE": {"on_each_member's_sign": {"agree": 2, "disagree": 0}, "on_each_pair's_order": {"agree": 1, "disagree": 0}}, "all methods": {"on_each_member's_sign": {"agree": 2, "disagree": 0}, "on_each_pair's_order": {"agree": 1, "disagree": 0}}, "HSE06-D3(BJ) against r²SCAN+rVV10": {"on_each_member's_sign": {"agree": 2, "disagree": 0}, "on_each_pair's_order": {"agree": 1, "disagree": 0}, "mean_difference": -0.045, "mean_absolute_difference_as_percent_of_the_mean_size": 1.8, "mean_absolute_difference_in_changes_between_members_as_percent_of_their_mean_size": 4.5}, "rev-vdW-DF2 against r²SCAN+rVV10": {"on_each_member's_sign": {"agree": 2, "disagree": 0}, "on_each_pair's_order": {"agree": 1, "disagree": 0}, "mean_difference": -0.175, "mean_absolute_difference_as_percent_of_the_mean_size": 6.8, "mean_absolute_difference_in_changes_between_members_as_percent_of_their_mean_size": 4.5}, "RPBE against r²SCAN+rVV10": {"on_each_member's_sign": {"agree": 2, "disagree": 0}, "on_each_pair's_order": {"agree": 1, "disagree": 0}, "mean_difference": -0.165, "mean_absolute_difference_as_percent_of_the_mean_size": 6.4, "mean_absolute_difference_in_changes_between_members_as_percent_of_their_mean_size": 4.5}}}, {"quantity": "the reaction energy, in eV", "methods_and_checks": [{"for": ["H"], "about": "Plane-wave PAW DFT on slabs in the DFT code, with no zero-point terms. A learned potential proposed the structures, r²SCAN+rVV10 converged them, and any other method is a single point on those. This sort of step missed our check against measurements. Against 6 measured barriers to the desorption of H₂ from Si, Ge and diamond, and of HCl and HBr from Ge, with zero-point terms added and the lowest of our mechanisms for each, r²SCAN+rVV10 was off by 0.33 eV on average (15% of their mean size), and too high in 4. On the same structures the error was 0.34 eV (15%) in HSE06-D3(BJ), 0.43 eV (19%) in rev-vdW-DF2, 0.49 eV (21%) in RPBE. Of 8 differences over 0.3 eV between those cases, r²SCAN+rVV10 had the right sign in 8, and was off by 0.63 eV (39%) on average. Most of the references rest on desorption peaks with an assumed prefactor, and are uncertain by about 15%. The largest misses, on diamond, are each for one mechanism. RPBE has no dispersion term, so can put a state that dispersion binds, as it does a large adsorbed molecule, far too high. The methods' agreement is therefore also counted without it. A value “on a cluster” is a hybrid's on the slab, corrected to the named method on a cluster that is cut from it, and so isn't independent of that hybrid's."}, {"for": ["none"], "about": "Plane-wave PAW DFT on slabs in the DFT code, with no zero-point terms. A learned potential proposed the structures, r²SCAN+rVV10 converged them, and any other method is a single point on those. This sort of step missed our check against measurements. Against 6 measured barriers to the desorption of H₂ from Si, Ge and diamond, and of HCl and HBr from Ge, with zero-point terms added and the lowest of our mechanisms for each, r²SCAN+rVV10 was off by 0.33 eV on average (15% of their mean size), and too high in 4. On the same structures the error was 0.34 eV (15%) in HSE06-D3(BJ), 0.43 eV (19%) in rev-vdW-DF2, 0.49 eV (21%) in RPBE. Of 8 differences over 0.3 eV between those cases, r²SCAN+rVV10 had the right sign in 8, and was off by 0.63 eV (39%) on average. Most of the references rest on desorption peaks with an assumed prefactor, and are uncertain by about 15%. The largest misses, on diamond, are each for one mechanism. RPBE has no dispersion term, so can put a state that dispersion binds, as it does a large adsorbed molecule, far too high. The methods' agreement is therefore also counted without it."}], "members": [{"member": "H", "r²SCAN+rVV10": 2.18, "CCSD(T) on a cluster": 2.23, "HSE06-D3(BJ)": 2.16, "rev-vdW-DF2": 1.91, "RPBE": 1.79, "ωB97M-V": 2.34}, {"member": "none", "r²SCAN+rVV10": 2.02, "HSE06-D3(BJ)": 1.97, "rev-vdW-DF2": 1.74, "RPBE": 1.59}], "agreement": {"margin": 0.03, "all methods but CCSD(T) on a cluster and RPBE": {"on_each_member's_sign": {"agree": 2, "disagree": 0}, "on_each_pair's_order": {"agree": 1, "disagree": 0}}, "all methods": {"on_each_member's_sign": {"agree": 2, "disagree": 0}, "on_each_pair's_order": {"agree": 1, "disagree": 0}}, "HSE06-D3(BJ) against r²SCAN+rVV10": {"on_each_member's_sign": {"agree": 2, "disagree": 0}, "on_each_pair's_order": {"agree": 1, "disagree": 0}, "mean_difference": -0.035, "mean_absolute_difference_as_percent_of_the_mean_size": 1.7, "mean_absolute_difference_in_changes_between_members_as_percent_of_their_mean_size": 18.8}, "rev-vdW-DF2 against r²SCAN+rVV10": {"on_each_member's_sign": {"agree": 2, "disagree": 0}, "on_each_pair's_order": {"agree": 1, "disagree": 0}, "mean_difference": -0.275, "mean_absolute_difference_as_percent_of_the_mean_size": 13.1, "mean_absolute_difference_in_changes_between_members_as_percent_of_their_mean_size": 6.2}, "RPBE against r²SCAN+rVV10": {"on_each_member's_sign": {"agree": 2, "disagree": 0}, "on_each_pair's_order": {"agree": 1, "disagree": 0}, "mean_difference": -0.41, "mean_absolute_difference_as_percent_of_the_mean_size": 19.5, "mean_absolute_difference_in_changes_between_members_as_percent_of_their_mean_size": 25.0}}}]}